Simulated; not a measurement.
{"step": "SiH3N(CH3)2* → SiH2N(CH3)2* + H*", "face": "NiSi₂(111)", "about": "Part of a network of reactions for the thermal atomic layer deposition of NiSi2 on itself. The slab was cut from the crystal at rev-vdW-DF2's lattice (a = 5.437 Å), and is 10.9 Å thick, with its lowest 50% of atoms held and Si outermost. In rev-vdW-DF2 it had the lowest surface energy of 18 endings of 9 low-index faces that aren't polar, each in its smallest cell, at chemical potentials midway between those of the film's equilibria with its two neighbouring solids. In rev-vdW-DF2's tests of this slab with Cl, CO and an adatom, a finer k-mesh than the energies' moved an energy of adsorption by up to 0.02 eV (2.5%), a wider cell (where the site was the same) by 0.009 eV (1.1%), and more held layers by 0.01 eV (1.2%), where the percentages are of those energies' mean size.", "method": "Plane-wave PAW DFT in our DFT code. rev-vdW-DF2 made the structures and vibrations, from starts that learned potentials proposed, and r²SCAN+rVV10, optB88-vdW and RPBE are single points on those structures. optB88-vdW is close kin to rev-vdW-DF2, so their agreement shows little, and RPBE has no dispersion, so it binds large fragments too weakly. A star marks what is adsorbed. Each fragment is alone in its cell on a clean face, where a film that grows is crowded and rough. Energies are electronic, with no zero-point energy unless they say so. The slab is Ni36Si72, with its lowest 54 atoms held, in a cell of 1.15 nm² by 27.5 Å, with a dipole correction. Its k-mesh is 2×2 shifted for structures and 3×3 shifted for energies, which are extrapolated from a Gaussian smearing of 0.2 eV. Each energy had a search for lower electronic states. rev-vdW-DF2's also tested for a magnet, and the other methods have spin only where it found one. Wavenumbers are with the slab held still, so by the reduced mass the stretch of a bond to one of its atoms is too low, by up to about half where that atom is much the lighter. Reactants and products are each at their lowest found, and apart, from runs that aren't among those timed here. For a metal complex that any cycle doses, a whole silane, H2, O2, O3 and N2O, that is only among the forms in which it lands from the gas. Free molecules and solids were relaxed in rev-vdW-DF2 too, in cells and meshes of their own, and each method has one cutoff for them and the slab. Atoms count as bonded within 1.22 times the sum of their covalent radii plus 0.1 Å, and hollows of different stacking aren't told apart.", "search": "The learned potential PET-MAD began 18 scans and 40 guesses with the bonds half made, and refined the lowest, which it also tried at 24 other places. Another learned potential climbed from 32 copies of the lowest tops. DFT tried 2 of the lowest paths, and a lower one may exist. Moves between sites and conformers are taken to be faster than the step. One calculator jumped between all these structures, which is the likely cause of any warning on its trajectory's energy.", "known_errors": ["Against 15 barriers of small molecules on Ru, Rh, Ir and NiAl, derived from measurements (three are those of functionals that match molecular beams, one of them RPBE), the mean absolute error was 0.41 eV (46% of the mean size) in rev-vdW-DF2, 0.50 (55%) in r²SCAN+rVV10, 0.35 (39%) in optB88-vdW and 0.16 (18%) in RPBE. On average rev-vdW-DF2 put the 7 from the gas 0.56 eV (77%) too low, the 5 splittings on the surface 0.29 eV (31%) too low and the 3 recombinations 0.28 eV (22%) too high. In rev-vdW-DF2, 29 differences between them of over 0.2 eV (0.87 on average) were 58% off, and 86% had the right sign. So rev-vdW-DF2 missed our pass mark (0.2 eV and 25%, with differences under 50% off and 85% right in sign). RPBE met it. Trends between faces are barely tested. No measured case had a halogen, a precursor or a large ligand, or was on Mo or a silicide.", "A random 162 steps were searched again on PET-MAD alone, about three times as hard and from another seed. In rev-vdW-DF2 its top was over 0.1 eV lower (about 14% of a typical barrier) in 24, and that much higher in 11. Only 10 of the lower ones were converged saddles that lead to the products, and those were at most 0.5 eV lower.", "As a test of the program alone, VASP made r²SCAN+rVV10 single points on the same structures for 1099 steps of smaller fragments without spin. Its barriers differed from our DFT code's by a mean 0.004 eV (0.6% of their mean size), and by at most 0.03."], "outcome": "The top is a saddle that was converged on DFT's forces, with a negative curvature along its mode. DFT relaxations from its two sides gave the structures before and after it. Those could stop at 0.05 eV/Å, so either may be a shelf and no true minimum.", "top_above_the_reactants_eV": {"rev-vdW-DF2": 0.28, "r²SCAN+rVV10": 0.29, "optB88-vdW": 0.33, "RPBE": 0.32, "range": "0.05 eV, 16% of their mean size (0.05 eV without RPBE)"}, "top_above_the_free_molecule_eV": {"rev-vdW-DF2": -0.65, "r²SCAN+rVV10": -0.77, "optB88-vdW": -0.64, "RPBE": 0.48, "range": "1.25 eV, 197% of their mean size (0.13 eV without RPBE)", "signs": "differ, but only by RPBE's"}, "reaction_energy_eV": {"rev-vdW-DF2": -0.44, "r²SCAN+rVV10": -0.59, "optB88-vdW": -0.43, "RPBE": -0.47, "range": "0.16 eV, 33% of their mean size (0.16 eV without RPBE)", "signs": "agree"}, "rates": {"about": "By transition-state theory, at kT/h over the highest in free energy of the top and the two sides, with no tunnelling, diffusion or count of equivalent paths. Where two fragments meet, a constant is per site, and is to be multiplied by both coverages. The adsorbate's atoms vibrate harmonically on a rigid slab, with imaginary modes and those under 50 cm⁻¹ raised to that, which understates the entropy of what is loosely bound.", "°C": [200, 300, 400], "forward": {"rev-vdW-DF2_zero_point_change_to_the_top_eV": -0.05, "rev-vdW-DF2_prefactor_over_the_top_at_300_°C_per_s": "6.2e+11", "log10_rate_constant_per_s": {"rev-vdW-DF2": [9.4, 9.8, 10.1], "r²SCAN+rVV10": [9.2, 9.7, 10.0], "optB88-vdW": [8.9, 9.4, 9.7], "RPBE": [8.9, 9.4, 9.8], "range": [0.5, 0.4, 0.4], "range_without_RPBE": [0.5, 0.4, 0.4]}}, "backward": {"rev-vdW-DF2_zero_point_change_to_the_top_eV": -0.02, "rev-vdW-DF2_prefactor_over_the_top_at_300_°C_per_s": "2.5e+12", "log10_rate_constant_per_s": {"rev-vdW-DF2": [5.0, 6.3, 7.2], "r²SCAN+rVV10": [3.3, 4.9, 6.0], "optB88-vdW": [4.6, 6.0, 6.9], "RPBE": [4.3, 5.7, 6.7], "range": [1.7, 1.4, 1.2], "range_without_RPBE": [1.7, 1.4, 1.2]}}, "from_the_gas": {"about": "Of an ideal gas that is trapped at every collision, and then either leaves or takes this step, on 15 sites a nm².", "collisions_per_site_and_s_at_10_Pa": [9300.0, 8500.0, 7800.0], "log10_chance_per_collision": {"rev-vdW-DF2": [-0.2, -0.9, -1.6], "r²SCAN+rVV10": [0.0, -0.2, -0.8], "optB88-vdW": [-0.2, -1.0, -1.7], "RPBE": [-11.8, -10.8, -10.0], "range": [11.8, 10.6, 9.2], "range_without_RPBE": [0.2, 0.8, 0.9]}}}, "in_rev-vdW-DF2": {"apart": {"SiH3N(CH3)2*": "N to 1 Si", "SiH2N(CH3)2*": "N to 1 Si; Si to 1 Si", "H*": "H to 1 Si"}, "along_the_path": {"before": {"eV_against_the_top_on_the_structures_mesh": -0.31, "parting_Si10–H13_Å": 1.48, "bonded": "N to 1 Si"}, "top": {"eV_against_the_top_on_the_structures_mesh": 0.0, "parting_Si10–H13_Å": 1.58, "bonded": "N to 1 Si; Si to 1 Si"}, "after": {"eV_against_the_top_on_the_structures_mesh": -0.75, "parting_Si10–H13_Å": 3.51, "bonded": "N to 1 Si; Si to 1 Si; H to 1 Si"}}, "at_the_top": {"bonds_to_the_slab_Å": {"N5–Si(s)": [1.97], "Si10–Si(s)": [2.7]}, "own_bonds_Å": {"C1–N5": 1.49, "N5–C6": 1.49, "N5–Si10": 1.92, "Si10–H11": 1.5, "Si10–H12": 1.51, "Si10–H13": 1.58}, "bader_charge_e": -0.3, "bader_charges_e": {"C1": 0.27, "N5": -1.48, "C6": 0.27, "Si10": 2.32}, "work_function_eV": {"clean": 4.74, "with_it": 4.1}, "largest_move_of_a_slab_atom_Å": 0.11, "wavenumbers_cm-1": "63i 92 112 146 210 225 260 276 306 320 427 453 504 608 723 791 800 875 996 1003 1078 1101 1148 1200 1382 1407 1420 1427 1439 1445 1461 2041 2067 2928 2930 3000 3003 3014 3038", "structure_Å": "C1 0.00 0.00 2.59; H2 -0.11 -0.26 3.66; H3 0.62 0.90 2.49; H4 0.49 -0.83 2.07; N5 -1.34 0.25 2.00; C6 -1.94 1.45 2.65; H7 -2.98 1.58 2.32; H8 -1.91 1.33 3.74; H9 -1.37 2.35 2.37; Si10 -2.50 -1.27 2.19; H11 -1.41 -2.29 2.38; H12 -3.07 -1.11 3.58; H13 -3.65 -0.52 1.41; Si(s) -1.23 0.46 0.05; Si(s) -3.18 -2.82 0.09"}}, "notes": ["SiH3N(CH3)2* is taken as it lands from the gas, with no full bond from its Si to the slab. A form with one may be much lower, and may be the one in which it lands on another face.", "In RPBE the reactant lies above the free molecule at this structure, so that method's rates here mean little."], "run_times": ["a search for a fragment's poses with the learned potential PET-MAD (121 atoms): 1,033 s on 16 vCPUs (AMD EPYC).", "a search for a step's saddles with the learned potential PET-MAD (121 atoms): 1,225 s on 16 vCPUs (AMD EPYC).", "rev-vdW-DF2 search for a saddle and its ends in our DFT code, with the learned potential PET-MAD choosing the steps (121 atoms): 591 s on 16 vCPUs (AMD EPYC).", "rev-vdW-DF2 relaxation of a slab in our DFT code (108 atoms): 33 s on 16 vCPUs (AMD EPYC).", "rev-vdW-DF2 single point on a slab in our DFT code, with a search for lower electronic states, 3 runs (108 to 121 atoms): 26 to 846 s each on 16 vCPUs (AMD EPYC, Intel Xeon).", "r²SCAN+rVV10 single point on a slab in our DFT code, with a search for lower electronic states, 2 runs (108 to 121 atoms): 128 to 401 s each on 16 vCPUs (AMD EPYC, Intel Xeon).", "optB88-vdW single point on a slab in our DFT code, with a search for lower electronic states, 2 runs (108 to 121 atoms): 47 to 149 s each on 16 vCPUs (AMD EPYC, Intel Xeon).", "RPBE single point on a slab in our DFT code, with a search for lower electronic states, 2 runs (108 to 121 atoms): 45 to 110 s each on 16 vCPUs (AMD EPYC, Intel Xeon).", "searches for saddles and their ends with a learned potential, and not DFT (121 atoms): 22 s on one shared H100.", "rev-vdW-DF2 force constants of an adsorbate by finite differences in our DFT code, 3 runs (121 atoms): 411 to 719 s each on 16 vCPUs (AMD EPYC, Intel Xeon)."]}